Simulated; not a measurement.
{"formula": "MgZn7O8", "space_group": "P3m1", "property": "band gap", "method": {"name": "HSE06, without phonons or spin–orbit coupling, but for the values that name the coupling", "program": "dft", "known_error": "In our tests on 31 oxides and halides of Zn, Cd, Ga, In, Ge, Sn or Sb, HSE06's gap was nearly always narrower than the measured one, by 0.55 eV on average."}, "notes": ["Whether the gap is direct is left open, since the calculated cell is nearly 4 copies of a smaller one, whose bands it folds together."], "structure": {"cell": {"a": 6.479, "c": 5.198}, "sites": [["Mg", "1a", 0, 0, 0], ["Zn", "1b", "1/3", "2/3", 0.4987], ["Zn", "3d", 0.5007, 0.4993, 0.9979], ["Zn", "3d", 0.8332, 0.1668, 0.5005], ["O", "1a", 0, 0, 0.3794], ["O", "1b", "1/3", "2/3", 0.8801], ["O", "3d", 0.5001, 0.4999, 0.3797], ["O", "3d", 0.8342, 0.1658, 0.881]], "relaxed_in": "r²SCAN", "starting_structure": "a calculated one from the Materials Project"}, "values": {"band_gap_eV": 2.82, "gap_type": null, "least_direct_gap_eV": null, "band_gap_with_spin_orbit_eV": 2.8}, "ground_state": {"method": "r²SCAN", "program": "dft", "energy_above_hull_meV_per_atom": 12, "band_gap_eV": 1.54, "magnetic_order": "none"}, "notes_on_the_results": {"notes": ["The gap with spin–orbit coupling is HSE06's, less the 0.02 eV that the coupling takes from the gap in r²SCAN on this structure."]}, "run_times": {"this_property": ["HSE06 single point (16 atoms, 60 k-points): 18 s on 16 vCPUs (AMD EPYC).", "r²SCAN+SOC single point with band energies (16 atoms, 60 k-points, with a search for the band edges): 3.4 min on 16 vCPUs (AMD EPYC).", "Together these used 59 vCPU-minutes.", "Of these, the runs added for a study of the band edges with spin–orbit coupling used 54 vCPU-minutes."]}}